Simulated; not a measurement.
{"formula": "Ca2Pt4Ga3Ge", "space_group": "P-4m2", "property": "relaxed structure and formation energy", "method": {"name": "r²SCAN", "program": "our DFT code", "known_error": "On alloys and other crystals with few anions or none in our tests, it missed measured formation enthalpies by 0.05 eV per atom and volumes by 1.5% on average. Its competing phases and elements may have used any of our builds. Put on one zero, their energies agreed within 0.13 meV per atom in nine of ten, but about one magnetic run in fifty ended in another state."}, "notes": ["A learned potential took the relaxation's first steps, and DFT finished it. No distortion of lower symmetry was looked for, except any that an order of spins or orbitals brings, so the crystal may be unstable against one.", "The values with spin–orbit coupling rest on a further run, with no atom moved. All the others leave it out. In our tests on six compounds, our DFT code and VASP differed by 0.01 eV per atom on average in the coupling's effect on the formation energy.", "The hull is built from a list of measured and predicted phases of these elements, in the same method. Most of those were relaxed by a learned potential and then loosely by DFT, which in a few left the potential's cell as it was.", "In our tests the cohesive energies of 22 transition metals missed by 0.4 eV per atom on average, and a compound carries its elements' errors in proportion.", "The states at the Fermi level are averaged over about 0.1 eV.", "A label such as Pt1 counts that element's sites, in the structure's order.", "The formation energy is relative to fcc Ca, fcc Pt, α-Ga and diamond Ge.", "Our list of phases has no other structure of this formula, so none was compared."], "values": {"formation_energy_eV_per_atom": -0.917, "energy_above_hull_meV_per_atom": 12, "cohesive_energy_eV_per_atom": 4.85, "band_gap_eV": 0.0, "states_at_fermi_level_per_eV_per_atom": 0.45, "unenhanced_sommerfeld_coefficient_mJ_per_K2_per_mol_of_atoms": 1.06, "density_g_per_cm3": 10.2, "volume_Å3_per_atom": 18.59, "magnetic_order": "none", "formation_energy_with_spin_orbit_eV_per_atom": -0.896, "band_gap_with_spin_orbit_eV": 0.0, "states_at_fermi_level_with_spin_orbit_per_eV_per_atom": 0.46, "dimensions_of_bonding": 3, "is_polar": false, "nearest_neighbours_Å": {"Pt–Ga": 2.48, "Pt–Ge": 2.52, "Ca–Pt": 3.2}, "neighbours": {"Ca": "8 Pt (4 at 3.20 and 4 at 3.40 Å), 6 Ga (4 at 3.21 and 2 at 3.36 Å) and 2 Ge at 3.36 Å", "Pt1 and Pt2": "4 Ga at 2.53 Å, 4 Pt at 2.96 Å and 4 Ca at 3.40 Å [distorted cuboctahedron]", "Pt3": "3 Ga (1 at 2.48 and 2 at 2.52 Å), 2 Ge at 2.52 Å and 4 Ca at 3.20 Å", "Ga1": "4 Pt at 2.52 Å, 4 Ge at 2.96 Å and 4 Ca at 3.36 Å [distorted cuboctahedron]", "Ga2": "5 Pt (1 at 2.48 and 4 at 2.53 Å) and 4 Ca at 3.21 Å", "Ge": "4 Pt at 2.52 Å, 4 Ga at 2.96 Å and 4 Ca at 3.36 Å [distorted cuboctahedron]"}, "lowest_mixture_of_other_formulas": [{"formula": "CaPt2Ga2", "space_group": "P4/nmm", "share_of_atoms": 0.5, "formation_energy_eV_per_atom": -0.955, "structure_is_from": "OQMD"}, {"formula": "CaPt2GaGe", "space_group": "P4/nmm", "share_of_atoms": 0.5, "formation_energy_eV_per_atom": -0.903, "structure_is_from": "OQMD"}], "energy_above_that_mixture_meV_per_atom": 12}, "structure": {"cell": {"a": 4.18, "c": 10.642}, "sites": [["Ca", "2g", 0, 0.5, 0.2526], ["Pt", "1a", 0, 0, 0], ["Pt", "1b", 0.5, 0.5, 0], ["Pt", "2g", 0, 0.5, 0.633], ["Ga", "1c", 0.5, 0.5, 0.5], ["Ga", "2g", 0, 0.5, 0.8656], ["Ge", "1d", 0, 0, 0.5]], "relaxed_in": "r²SCAN", "before_relaxation": {"source": "a calculated one from the Alexandria database", "space_group": "P-4m2", "cell": {"a": 4.403, "c": 9.996}, "sites": [["Ca", "2g", 0, 0.5, 0.2462], ["Pt", "1a", 0, 0, 0], ["Pt", "1b", 0.5, 0.5, 0], ["Pt", "2g", 0, 0.5, 0.6263], ["Ga", "1c", 0.5, 0.5, 0.5], ["Ga", "2g", 0, 0.5, 0.8741], ["Ge", "1d", 0, 0, 0.5]]}}, "notes_on_the_results": {"notes": ["No lower state came from starting with parallel or opposed spins. The first, coarse run had moments, which died in the relaxation."]}, "run_times": {"relaxation_and_ground_state": ["The learned potential PET-MAD, first guess at the structure, which DFT may not use (10 atoms): 13 s on 4 vCPUs (AMD EPYC).", "Our DFT code, r²SCAN single point, 8 runs (10 atoms): from 12 s (196 k-points, light settings) to 30 s (196 k-points, spin-polarised, light settings) on 4 vCPUs (AMD EPYC), summing to 2.9 min.", "Our DFT code, r²SCAN single point, 4 runs (20 atoms, spin-polarised, light settings): from 17 s (98 k-points) to 33 s (108 k-points) on 16 vCPUs (AMD EPYC), summing to 93 s.", "Our DFT code, r²SCAN relaxation, 2 runs (10 atoms, 196 k-points, spin-polarised, 7 steps): 19 to 22 s each on 16 vCPUs (AMD EPYC).", "Our DFT code, r²SCAN single point with band energies (10 atoms, 256 k-points, bands at 126 k-points): 16 s on 16 vCPUs (AMD EPYC).", "Our DFT code, r²SCAN single point with density of states (10 atoms, 147 k-points, 1,176-point k-mesh for the density of states): 39 s on 4 vCPUs (AMD EPYC).", "Our DFT code, r²SCAN+SOC single point with density of states (10 atoms, 147 k-points, 1,176-point k-mesh for the density of states): 48 s on 16 vCPUs (AMD EPYC).", "Together these used 68 vCPU-minutes."]}}